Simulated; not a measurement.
{"formula": "NbRuSb", "space_group": "F-43m", "property": "refractive index and optical absorption", "method": {"name": "r²SCAN by independent particles, moved to HSE06's gap, without excitons, local fields, phonons or spin–orbit coupling", "program": "dft", "known_error": "In our tests on 54 crystals with direct gaps over 1.2 eV, it missed the refractive index measured below the gap by 3% on average, while Abbe numbers were about a quarter too high, and absorption near the edge was often only half the measured."}, "notes": ["The onsets share the error of HSE06's gap. In our tests on 13 compounds of Ru, Rh or Os without moments, to which it gave under 2.3 eV, HSE06's gap was always wider than the measured one, by 0.35 eV on average."], "caution": "Some of these results are doubtful; see the notes after them.", "values": {"refractive_index_at_long_wavelengths": 4.2, "electronic_permittivity": 17.7, "refractive_index_at_589_nm": 5.49, "abbe_number": null, "onset_of_direct_absorption_at_1_per_μm_eV": 2.33, "onset_above_band_gap_eV": 1.31, "onset_of_direct_absorption_at_10_per_μm_eV": 2.41, "direct_absorption_at_589_nm_per_μm": 0, "efficiency_of_an_ideal_solar_cell_0.5_μm_thick_by_direct_absorption_percent": 5.3}, "structure": {"cell": {"a": 6.162}, "sites": [["Nb", "4a", 0, 0, 0], ["Ru", "4c", 0.25, 0.25, 0.25], ["Sb", "4b", 0.5, 0.5, 0.5]], "relaxed_in": "r²SCAN", "starting_structure": "a calculated one from the Materials Project"}, "ground_state": {"method": "r²SCAN", "program": "dft", "energy_above_hull_meV_per_atom": 0, "magnetic_order": "none"}, "notes_on_the_results": {"notes": ["Every transition is moved up by 0.56 eV, which makes the least direct gap 2.33 eV, as in HSE06. The band gap in HSE06 is 1.02 eV, and without phonons nothing is absorbed between the two.", "The transition across r²SCAN's least direct gap, at X, is allowed: its Kane energy 2|p|²/m is 1.7 eV, as a mean over polarisations. That is summed over the 2 transitions within about 0.03 eV of the lowest.", "Up to 9 eV, the mean ε₂, smoothed, has peaks of 41 at 2.6 eV, 25 at 4.7 eV, 9.6 at 7.1 eV and 6.2 at 8.2 eV.", "The index rises by 1.7841 from 656 to 486 nm, for an Abbe number of 2.5, which doesn't count, since the crystal absorbs at or near those wavelengths.", "Sunlight (AM1.5G) offers 47.3 mA/cm² above the band gap of 1.02 eV, of which a film 500 nm thick on a mirror, with no reflection at its front, absorbs 8.5. With only the radiative loss of a perfect absorber with that gap, a film's efficiency would be 5.3%. That counts only direct absorption. With so indirect a gap a real film also absorbs with a phonon's help, as silicon does, and could be far more efficient.", "Spin–orbit coupling, which is left out, narrows the least direct gap by 0.11 eV, and may move the onsets by as much.", "The remaining notes are on the crystal's structure and ground state.", "Without spin–orbit coupling, a narrow gap in r²SCAN of a compound of Sb, Te, Hg or Tl can be too wide as well as too narrow."]}, "run_times": {"this_property": ["HSE06 single point with band energies (3 atoms, 6×6×6 k-mesh, bands at 3 k-points): 15 s on 16 vCPUs (Intel Xeon).", "r²SCAN single point with independent-particle optics, 2 runs (3 atoms, 8×8×8 k-mesh): 6 s (1 k-point for the optics, 16 empty bands) and 13 s (23 empty bands) on 4 vCPUs (Intel Xeon).", "Together these used 5.3 vCPU-minutes."]}}